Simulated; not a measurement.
{"formula": "Sc2Mn12Si7", "space_group": "P-6", "property": "Bader charges", "method": {"name": "r²SCAN, with Bader's analysis of the density", "program": "our DFT code", "known_error": "In our tests on over 100 crystals, our DFT code's and VASP's mean charges of an element differed by 0.01 e in the median, and by about 0.3 e at most, in perchlorates, where our DFT code's match a calculation with all the electrons."}, "notes": ["Sites are numbered by element in the order of the structure's list, and are given only where an element's atoms differ by 0.05 e or more.", "A Bader charge is not an oxidation state: in a salt it's usually smaller, and in an alloy it also counts how the atoms share the space.", "Our own script averages the atoms' charges, and gives any maximum of the density on a bond between two like atoms of a non-metal or metalloid to those atoms.", "Electrons between the atoms, as in an electride, count as an atom's unless the density has a maximum there.", "The remaining notes are on the crystal's structure and ground state.", "r²SCAN can give a metal moments that are too large, or that the real one lacks, and can choose the wrong order.", "r²SCAN's large moments on Mn made several metals' volumes over 5% too large in our tests."], "caution": "The crystal's structure or ground state is in some doubt; see the notes after the results.", "values": {"mean_charges_e": {"Sc": 1.59, "Mn": 0.3, "Si": -0.97}, "charges_of_unlike_sites_e": {"Mn1": 0.23, "Mn2": 0.21, "Mn3": 0.2, "Mn4": 0.57, "Si1": -0.81, "Si2": -1.01, "Si3": -0.98}, "mean_basin_volumes_Å3": {"Sc": 11.1, "Mn": 12.5, "Si": 17.8}}, "structure": {"cell": {"a": 9.75, "c": 3.596}, "sites": [["Sc", "1a", 0, 0, 0], ["Sc", "1d", "1/3", "2/3", 0.5], ["Mn", "3j", 0.1017, 0.3822, 0], ["Mn", "3j", 0.388, 0.2157, 0], ["Mn", "3k", 0.0502, 0.7653, 0.5], ["Mn", "3k", 0.5387, 0.1103, 0.5], ["Si", "1e", "2/3", "1/3", 0], ["Si", "3j", 0.0847, 0.618, 0], ["Si", "3k", 0.2438, 0.0394, 0.5]], "relaxed_in": "r²SCAN", "starting_structure": "a calculated one from the Alexandria database"}, "ground_state": {"method": "r²SCAN", "program": "our DFT code", "energy_above_hull_meV_per_atom": 40, "magnetic_order": "ferrimagnetic", "kind_of_order_is_decided_in_this_method": false}, "notes_on_the_results": {"notes": ["The remaining notes are on the crystal's structure and ground state.", "The magnetic order is undecided, since the lowest states are too close to rank with confidence.", "A non-collinear magnetic order, of which none was calculated, is likely to be lower."]}, "run_times": {"this_property": ["Our DFT code, r²SCAN single point with Bader charges (21 atoms, 540 k-points, spin-polarised): 78 s on 16 vCPUs (AMD EPYC)."]}}